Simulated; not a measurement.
{"formula": "Ba", "space_group": "Im-3m", "property": "the thermal expansion, the Grüneisen parameter, and the volume and bulk modulus when warm", "method": {"name": "quasi-harmonic phonons, starting from the crystal as relaxed in r²SCAN", "program": "The DFT code; the learned potential PET-OMAD; the learned potential PET-MAD; the learned potential PET-OMat", "settings": {"functional": "PBEsol", "axes": false}, "run_in": "PBEsol", "by_quantity": ["bulk modulus: PBEsol, Reuss's bound at 300 K, on the crystal relaxed again in that", "Grüneisen parameter, linear thermal expansion: PBEsol, quasi-harmonic to first order, at 300 K, on the crystal relaxed again in that; relaxed again to a volume 11% smaller than its ground state's", "heat capacity: PBEsol, quasi-harmonic to first order, at constant pressure, with the electrons' part, if any, at 300 K, on the crystal relaxed again in that; relaxed again to a volume 11% smaller than its ground state's"], "in_general": "Phonons at a few wavevectors are calculated with the crystal pulled and pushed, after relaxing it in the chosen functional. Grüneisen's relation gives the expansion, at the volume of 0 K. Further anharmonicity and magnetic disorder are left out. For 50 simple crystals at 300 K, PBEsol and r²SCAN were typically 5–10% off measurement, and one time in ten a quarter off (Adachi, 2009; Corruccini and Gniewek, 1961; others). The DFT code gives the forces and stresses. Our own scripts take the compliance and the phonons by finite differences, and sum over the modes. Learned potentials, on structures that they relaxed, usually guide the choice of wavevectors and swelling.", "caveats": ["Learned potentials only chose its wavevectors and screened its stability.", "This first-order formula was chosen here over the full quasi-harmonic one because it matched measured expansions better, and this crystal may have been among those compared."]}, "caution": "Some of these results are doubtful; see the notes after them.", "structure": {"cell": {"a": 5.067}, "sites": [["Ba", "2a", 0, 0, 0]], "relaxed_in": "r²SCAN", "starting_structure": "a measured one from the Crystallography Open Database"}, "values": {"mean_linear_thermal_expansion_at_300_K_by_PBEsol_in_10⁻⁶/K": "18.0 (relaxed again to a volume 11% smaller than its ground state's)", "mean_linear_thermal_expansion_from_300_to_1000_K_by_PBEsol_in_10⁻⁶/K": null, "mean_Grüneisen_parameter_at_300_K_by_PBEsol": "0.67 (relaxed again to a volume 11% smaller than its ground state's)", "thermal_pressure_coefficient_at_300_K_by_PBEsol_in_MPa/K": "0.49 (relaxed again to a volume 11% smaller than its ground state's)", "Reuss_bulk_modulus_at_300_K_by_PBEsol_in_GPa": "8.8 (and 9.1 at 0 K without vibrations)", "heat_capacity_at_constant_pressure_at_300_K_by_PBEsol_in_J/(K·mol_of_atoms)": "26.0 (relaxed again to a volume 11% smaller than its ground state's)", "volume_at_300_K_with_vibrations_by_PBEsol_in_Å³_per_atom": "59.08 (and 58.13 without them)", "mean_linear_thermal_expansion_at_300_K_in_the_full_quasi-harmonic_approximation_by_PBEsol_in_10⁻⁶/K": 18.8, "share_of_the_positive_part_of_the_expansion_at_300_K_that_modes_with_a_negative_Grüneisen_parameter_cancel_by_PBEsol_in_%": 0}, "notes_on_the_results": {"notes": ["Thermal expansion, quasi-harmonic to first order, in the DFT code with PBEsol, after relaxing the crystal again in that method, to 58.13 Å³ per atom (11% less than in r²SCAN). The phonons are frozen waves at 14 special wavevectors, in supercells of up to 12 atoms, with the crystal pulled and pushed by up to 0.8%. As a check, a set that samples the zone more coarsely (12 special wavevectors, in supercells of up to 6 atoms) gives a mean coefficient of 18.1 × 10⁻⁶/K and a mean Grüneisen parameter of 0.68. Both sets were chosen by the learned potentials PET-MAD and PET-OMat, which give −47.2 and 38.2 × 10⁻⁶/K for the mean coefficient, on structures that the potentials relaxed and DFT didn't.", "Structure in PBEsol: {\"group\": \"Im-3m\", \"cell\": {\"a\": 4.881}, \"sites\": [[\"Ba\", \"2a\", 0, 0, 0]]} Neighbours: Ba has 14 Ba (8 at 4.23 and 6 at 4.88 Å).", "At 300 K the mean linear coefficient is 18.0 × 10⁻⁶/K. The mean coefficient is 16.9 at 100 K, 17.7 at 200 K, 18.1 at 400 K, 18.3 at 500 K and 18.5 at 700 K. By 1000 K its mean length has changed by over 1.7%, beyond which this first-order theory isn't trusted. At face value, and if the crystal stays solid, it gives 18.9 at 1000 K, 19.2 at 1300 K and an average of 18.4 from 300 to 1000 K, which isn't counted as a result. The modes and the stiffness are kept as at 0 K, so a real crystal's coefficient usually rises further when hot.", "At 300 K the coefficient is the mean Grüneisen parameter, 0.67, times the heat capacity, 0.73 J/(K cm³), over three times the bulk modulus, 9.1 GPa by Reuss's bound, all at the volume that zero-point motion gives at 0 K. The first two multiply to the thermal pressure coefficient, by which the pressure rises at fixed volume: 0.49 MPa/K. The full quasi-harmonic approximation, which lets the crystal soften as it swells and here, as a simplification, takes each frequency as a straight line in the strain, gives 18.8 × 10⁻⁶/K, which is no surer.", "The lowest third of the modes, at 31 cm⁻¹ on average, have a Grüneisen parameter of 0.68, and add 5.9 × 10⁻⁶/K to the mean coefficient. For the middle third (52 cm⁻¹) those are 0.58 and 5.0, and for the highest (70 cm⁻¹) 0.77 and 6.6. In the coarser set of wavevectors the parameters differ from these by up to 0.03, and the frequencies by up to 3%. The electrons add 0.4 × 10⁻⁶/K to the mean coefficient. No mode at these wavevectors has a negative Grüneisen parameter.", "Zero-point motion changes the static crystal's volume by +0.20%, and warming to 300 K by a further +1.43%, which makes 59.08 Å³ per atom. That takes the bulk modulus from the static crystal's 9.1 GPa to 8.8. The heat capacity at 300 K is 25.7 J/(K·mol of atoms) at constant volume, and 26.0 at constant pressure. Of each, 0.9 is the electrons'.", "The calculated modes' frequencies follow, in cm⁻¹ at the volume of 0 K, with each one's Grüneisen parameter under an even pressure in brackets. At q = (1/6, 0, 0), which stands for 2.8% of the zone: 2 × 19 (0.46), 20 (1.21). At q = (1/3, 1/6, 0), which stands for 11.1% of the zone: 24 (0.87), 39 (0.29), 52 (0.89). At q = (1/2, 1/3, 0), which stands for 11.1% of the zone: 27 (0.72), 51 (0.14), 75 (1.10). At q = (1/2, 1/6, 1/6), which stands for 11.1% of the zone: 34 (0.66), 53 (0.59), 67 (0.81). At q = (2/3, 1/3, 1/6), which stands for 11.1% of the zone: 37 (0.43), 61 (0.53), 74 (0.92). At q = (1/6, 1/6, 1/6), which stands for 3.7% of the zone: 2 × 23 (0.68), 45 (0.68). At q = (1/3, 1/3, 1/6), which stands for 11.1% of the zone: 30 (0.82), 45 (0.49), 68 (0.87). At q = (1/2, 1/2, 1/6), which stands for 5.6% of the zone: 32 (0.93), 54 (0.32), 75 (1.19). At q = (1/2, 1/3, 1/3), which stands for 11.1% of the zone: 42 (0.88), 57 (0.92), 70 (0.97). At q = (1/2, 0, 0), which stands for 2.8% of the zone: 49 (1.25), 2 × 52 (0.41). At q = (2/3, 1/6, 0), which stands for 11.1% of the zone: 47 (0.53), 62 (0.33), 72 (0.69). At q = (5/6, 1/6, 1/6), which stands for 3.7% of the zone: 51 (0.16), 2 × 72 (0.51). At P, which stands for 0.9% of the zone: 3 × 58 (1.05). At q = (5/6, 0, 0), which stands for 2.8% of the zone: 69 (0.40), 2 × 71 (0.34). Here q is in the reciprocal axes of the conventional cell.", "In DFT the crystal is stable at the wavevectors that were calculated, near the volume that zero-point motion gives it, and hasn't been tested elsewhere. The electrons are smeared by 0.25 eV, which can hide an instability that comes from states near the Fermi level. The crystal is stable throughout the zone in the learned potentials PET-OMAD, PET-MAD and PET-OMat, on structures that the potentials relaxed and DFT didn't. Left out are defects, melting and other changes of phase, and any anharmonicity beyond the modes' shift with strain.", "In PBEsol the crystal relaxed again to a volume 11% smaller than its ground state's. So a difference from a value for the ground state's structure may be partly the structure's."], "on_the_method": {"caveats": ["In PBEsol the crystal relaxed again to a volume 11% smaller than its ground state's. So a difference from a value for the ground state's structure may be partly the structure's."]}}, "run_times": {"this_calculation": ["PBEsol single point, 61 runs: from 1 s (1 atom, 6×6×6 k-mesh) to 74 s (12 atoms, 48 k-points) on 4 vCPUs, summing to 26 min.", "PBEsol relaxation, 2 runs (1 atom): 4 s (12×12×12 k-mesh, 6 steps) and 6 s (16×16×16 k-mesh, 4 steps) on 4 vCPUs (AMD EPYC).", "The learned potential PET-OMAD, relaxation, and quasi-harmonic phonons in supercells (1-atom unit cell): 29 s on 4 vCPUs (AMD EPYC).", "The learned potential PET-MAD, relaxation, and quasi-harmonic phonons in supercells (1-atom unit cell): 26 s on 4 vCPUs (AMD EPYC).", "The learned potential PET-OMat, relaxation, and quasi-harmonic phonons in supercells (1-atom unit cell): 22 s on 4 vCPUs (AMD EPYC).", "Together these used 1.8 vCPU-hours."]}}